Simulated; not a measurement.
{"formula": "Pt2RhSb", "space_group": "Cmmm", "property": "optical response and colour of a metal", "method": {"name": "r²SCAN", "program": "dft", "known_error": "In our tests on 21 metals, its reflectance near 633 nm missed the measured one by 4 percentage points in the median, but by 19 to 28 in copper, TiN and AuAl₂, and in an earlier test by 38 in VN."}, "notes": ["The spectrum is that of independent particles, without local fields or spin–orbit coupling. The free electrons' damping isn't calculated, but taken as 0.1 eV. The transitions between bands are smeared by 0.1 eV, and their lifetimes, which would smooth peaks and dips, are left out.", "A reflectance is a flat surface's at normal incidence, and the colour is that of its mirror reflection in daylight. They and ε are means over polarisations. The film is free-standing and has that mean ε, and the sunlight is AM1.5G. The sphere is far smaller than the wavelength, and a value for a range is a mean over photon energy.", "The lowest plasmon is taken as the first energy at which ε₁ rises through zero with an ε₂ under 2, or under 5 if that zero is sharp. The strongest peak of energy loss can lie far higher. Over 8 eV ε₁ often grazes zero, so the plasmon can be many eV wide, and another zero could have counted. Its energy hasn't been tested against measurement."], "caution": "The crystal's structure or ground state is in some doubt; see the notes after the results.", "values": {"unscreened_plasma_energy_of_free_electrons_eV": 3.55, "least_unscreened_plasma_energy_over_polarisations_eV": 2.92, "polarisation_of_plasmon_and_onset": "along b", "lowest_plasmon_eV": 22.56, "interband_onset_eV": null, "reflectance_percent": {"450 nm": 60, "550 nm": 62, "633 nm": 59, "650 nm": 59}, "permittivity_at_633_nm": {"ε1": 13, "ε2": 36}, "interband_ε2": {"0.5 eV": 37, "0.75 eV": 26, "1 eV": 25, "1.25 eV": 29, "1.5 eV": 32, "2 eV": 36, "3 eV": 23, "5 eV": 10}, "colour_CIELAB": {"L*": 82, "a*": -2, "b*": 1, "C*": 2}, "sunlight_absorbed_by_an_opaque_piece_percent": 42, "daylight_through_a_10_nm_film_percent": 11, "width_of_hyperbolic_range_eV": 0.0, "absorption_of_a_small_sphere_in_water_um2_per_um3": {"400 to 700 nm": 8.7, "700 to 1350 nm": 3.0}, "mean_interband_ε2_from_800_to_2500_nm": 29}, "structure": {"cell": {"a": 5.401, "b": 6.504, "c": 3.729}, "sites": [["Pt", "4e", 0.25, 0.25, 0], ["Rh", "2c", 0.5, 0, 0.5], ["Sb", "2d", 0, 0, 0.5]], "relaxed_in": "r²SCAN", "starting_structure": "a calculated one from the Alexandria database"}, "ground_state": {"method": "r²SCAN", "program": "dft", "energy_above_hull_meV_per_atom": 83, "magnetic_order": "none"}, "notes_on_the_results": {"notes": ["The free electrons' plasma energy is 3.55 eV (2.9 along a, 4.1 along b and 3.5 along c). The plasmon is given for light polarised along b, where the crystal conducts best. That polarisation's ε₁ first rises through zero at 0.69 eV, but with an ε₂ of 25 that is too damped to count as a plasmon. The lowest zero that is sharp, or has little loss, is the plasmon at 22.56 eV.", "Up to 8 eV, the mean ε₂ of the transitions between bands has a local peak of 37 at 2.1 eV. For light polarised along b, the ε₂ of the transitions between bands is already over 1 at 0.3 eV, the lowest energy that is looked at, so no onset is given. A clear window, in which it stays under 1 just above the plasmon, is looked for only where the plasmon lies under 5 eV.", "At 633 nm, depending on the polarisation, it reflects 63% along a, 58% along b and 57% along c, a contrast of 6 points.", "The absorption of a small sphere of it in water has no strong, clear peak between 0.5 and 5 eV, but rises to 50 μm² per μm³ by 5 eV. The sphere's plasmon needs ε₁ near −3.5 and a small ε₂.", "From 4.34 eV to 5.14 eV, ε₁ is negative for one polarisation and positive for another, and that is the widest of several such stretches. But to count as hyperbolic it has to be larger in size than ε₂ in both, and no such range is 0.05 eV wide. Within that stretch it comes nearest at 4.76 eV, where ε is 3.0 + 10i along a, −2.6 + 9.7i along b and −1.9 + 8.4i along c.", "The remaining notes are on the crystal's structure and ground state.", "Started from a learned potential's guess instead, DFT relaxes the crystal into another form, with space group P4/mmm and 16.06 Å³ per atom, which is 19 meV per atom lower, and which the energy above the hull doesn't count."]}, "run_times": {"this_property": ["r²SCAN single point with independent-particle optics (4 atoms, 900 k-points, 225-point k-mesh for the optics, 71 bands, k·p interpolation between the k-points): 57 s on 4 vCPUs (AMD EPYC)."]}}